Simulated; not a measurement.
{"formula": "Zr4Co2In4Sn", "space_group": "P2/m", "property": "plasma frequency and Fermi velocity", "method": {"name": "r²SCAN", "program": "The DFT code and BoltzTraP2 26.3.1", "known_error": "In our tests on 28 metals, its plasma frequencies missed the measured ones by 13% in the median and were mostly too high, most of all in the magnets Fe and FeSn, at 1.7 and 2.6 times the measured."}, "notes": ["BoltzTraP2 interpolated the bands from 2494 irreducible k-points. The sums over the Fermi surface are at 300 K, without spin–orbit coupling. The plasma frequency is Drude's, unscreened. All electrons are taken to have one mean free path λ, which isn't calculated. Correlations that make electrons heavier are left out.", "These are the figures of the magnetic order that is given, and can change much with that order.", "The remaining notes are on the crystal's structure and ground state.", "r²SCAN puts the magnetic metals Cr, Fe and Co too low in energy beside many of their compounds, so one that has been made can seem unstable, most of all where that element is among its competing phases.", "r²SCAN can give a metal moments that are too large, or that the real one lacks, and can choose the wrong order."], "values": {"plasma_frequency_eV": 2.31, "rms_fermi_velocity_1e5_m_per_s": 3.9, "resistivity_times_mean_free_path_1e-16_ohm_m2": 37.9, "lowest_plasma_frequency_eV": 1.66, "highest_plasma_frequency_eV": 3.2, "resistivity_times_mean_free_path_along_best_axis_1e-16_ohm_m2": 20.6, "resistivity_times_mean_free_path_along_worst_axis_1e-16_ohm_m2": 72.8}, "structure": {"cell": {"a": 7.446, "b": 3.258, "c": 9.246, "beta": 95.11}, "sites": [["Zr", "2m", 0.2948, 0, 0.559], ["Zr", "2m", 0.3144, 0, 0.149], ["Co", "2n", 0.4259, 0.5, 0.3667], ["In", "2n", 0.042, 0.5, 0.3315], ["In", "2n", 0.3415, 0.5, 0.8522], ["Sn", "1b", 0, 0.5, 0]], "relaxed_in": "r²SCAN", "starting_structure": "a calculated one, made by putting other elements into a structure from the Materials Project or the Crystallography Open Database and relaxing it with the learned potential PET-OMat"}, "ground_state": {"method": "r²SCAN", "program": "dft", "energy_above_hull_meV_per_atom": 22, "magnetic_order": "antiferromagnetic"}, "notes_on_the_results": {"notes": ["The plasma frequency is 3.20 eV along b, 1.74 at 3° from the normal to the ab plane and 1.66 at 3° from a, with a root mean square of 2.31. On their own k-mesh, these sums have 0.27 states per eV and atom at the Fermi level.", "The resistivity times λ is 20.6 × 10⁻¹⁶ Ω m² along b, 59.8 normal to the ab plane and 72.8 along a, with a harmonic mean of 37.9."]}, "run_times": {"this_property": ["r²SCAN single point with band energies, 16 runs (22 atoms, 216 k-points, spin-polarised): from 67 s (bands at 55 k-points) to 3.8 min (bands at 416 k-points) on 16 vCPUs (AMD EPYC), summing to 45 min.", "BoltzTraP2, band interpolation and Boltzmann transport, 5 runs (22 atoms, 20 bands): from 3 s (55 irreducible k-points) to 32 s (2,494 irreducible k-points) on 4 vCPUs (AMD EPYC), summing to 47 s.", "Together these used 12 vCPU-hours."]}}